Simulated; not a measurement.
{"film": "amorphous In–Ga–Zn oxide (In:Ga:Zn = 1:4:1)", "defect": "one added H", "method": "Plane-wave PAW DFT in VASP 6.6.1, with the potentials In_d, Ga_d_GW, Zn, O and H, at 450 eV, in a periodic amorphous cell of about 72 metal atoms, made self-consistent at the one k-point (¼, ¼, ¼). Each run begins with a rough one in PBEsol, which in a charged cell gives a BRMIX warning, as it starts from neutral atoms. Every run is a single point at a structure that r²SCAN relaxed in our DFT code, in a cell that a learned potential had quenched. A defect's structure is a minimum from a search about one site. It needn't be the lowest there, nor its charge the stable one. The cell has one defect for about 100 O, and a uniform background cancels any charge. Its O are matched to the perfect film's by the least movement, which also names any vacant site, and a distance from the defect is from the nearest of that site and its H. r²SCAN and LAK are meta-GGAs, and HSE06 is a screened hybrid. A shift is a core electron's binding energy, as XPS sees it, less its element's mean in the perfect cell. An initial-state shift has no hole, and is that of the depth of r²SCAN's 1s level, for the metals too. A shift with the hole comes from the cost in total energy of taking an electron from one atom's O 1s, In 3d, Ga 2p or Zn 2p shell and out of the cell, while the valence electrons relax, without spin, and the atoms and the other core electrons are held. That cost less the 1s level's depth is set against its mean over eight O, or two atoms of that metal, drawn at random from the perfect cell, and the difference is added to the initial-state shift. A defect's cell is aligned with the perfect one on the levels of the half of the atoms that lie furthest from the defect. The atoms described are any hydroxyl's O, the nearest metal to any H on metal and, where electrons are trapped, the nearby metal or pair of metals whose spheres gain most s electrons in r²SCAN. Beside an H, those must also match the metals that hold the electrons in our DFT code. If that leaves no O or no metal, the most changed one is added, which is that within 4 Å whose 1s level the defect moves most, up or down. In, Ga and Zn count as bonded to O within 2.65, 2.35 and 2.5 Å, and to H within 2.45, 2.2 and 2.25, and H to O within 1.3.", "film's_making": "The film is modelled by 8 cubic, periodic and stoichiometric cells of 174 atoms, with no surface and no hydrogen of their own. A learned potential cooled each from a melt, at 10 K/ps from 1,900 to 700 K, at no pressure. r²SCAN relaxed the cells to zero pressure, though a cube keeps a shear stress of about 1 GPa, and aged them: it put a vacancy (neutral, and +2) or a proton at each O, or a hydride beside each metal atom, relaxed, undid that and relaxed again, and kept any form that was over 0.04 eV lower with no O–O or metal–metal bond. A wider search can still find lower ones. A sputtered or ALD film isn't made so, and its structure may differ.", "known_errors": "An initial-state shift can have the wrong sign beside a defect: in our first 450 or so defects, r²SCAN's hole added 0.4 to 1.0 eV at a hydroxyl, and took 0.3 to 1.0 eV from a metal with trapped electrons, 0.2 ± 0.1 from a hydride's metal and 0.1 ± 0.2 from an O beside a vacancy. Beside a charged defect that was alone, with no free carriers, the shifts would be roughly 0.2 eV higher for each positive charge and lower for each negative one, which can be 100% of them, and that isn't added. The few drawn atoms leave the zero of the shifts with a hole unsure by about 0.04 eV, or 8% of a shift of 0.5 eV. In five defects' cells, a cutoff of 600 eV or four k-points moved r²SCAN's shifts by at most 0.01 eV, or 2% of their mean size. Between gases, such shifts were within about 5% of those of PySCF with all electrons, though each metal had only two or three gases. No larger cell was tried, and no second code has repeated a film.", "lab_check": "Against hydroxyls' measured O 1s shifts in eight crystalline hydroxides and oxyhydroxides, r²SCAN's were 14% (0.16 eV) off on average, mostly too small, which passes our bar of 25%. LAK's and HSE06's were 12% off. In amorphous InGaZnO₄, ZnGa₂O₄ and ZnAl₂O₄, seven separations of O 1s from a metal's line, less the same in that metal's own oxide, were 92% (0.23 eV) off in r²SCAN, which misses that bar, though the sources themselves scatter by 0.1 to 0.3 eV. The shifts of metal–metal bonds in GaSe and InSe had the right sign and were 33% too small, but are too few for a test. No shift at a vacancy or a hydride was checked.", "series": "XPS shifts: added H atoms in amorphous In–Ga–Zn oxide (In:Ga:Zn = 1:4:1)", "cell": {"name": "cell 3, site 134", "atoms_with_no_defect": "In12 Ga48 Zn12 O102", "side_Å": 12.95, "film's_density_g/cm³": 5.53}, "charge": "−1", "hydrogen_is": "H on metal", "atoms_within_4_Å_of_the_defect_or_described_below,_by_their_numbers_in_this_cell,_xyz_in_Å": "H 174: 0.00 0.00 0.00; Zn 67: 1.03 -0.89 -1.15; In 3: 1.15 0.57 1.35; O 123: -0.68 -1.81 -1.61; O 98: 2.29 -1.07 0.39; O 134: -1.05 2.38 0.08; O 147: 1.69 1.89 -0.60; O 159: -0.18 -0.67 2.61; O 102: -2.31 -1.37 0.36; Ga 27: -2.36 -0.80 -1.43; Zn 63: -2.04 -0.31 2.00; In 5: -0.93 -2.92 0.28; Ga 22: 0.07 2.82 -1.38; O 77: -1.47 0.36 -2.75; O 100: 1.81 -0.24 -2.78; O 142: 0.76 2.48 2.21; O 155: 1.04 -3.41 0.57; Zn 64: -2.89 2.19 0.14; Ga 53: 2.60 1.42 -2.28; O 96: -3.48 0.72 -1.24; O 76: -2.31 1.59 2.52; Ga 25: -1.03 2.92 2.20; O 89: 3.16 0.86 2.15", "about_this_form": ["This form came from a search for H on metal, which usually isn't the lowest at this charge: in r²SCAN a hydroxyl beside a metal–metal bond is often lower."], "atoms": [{"line": "O 1s of atom 98", "is": "the most changed O within 4 Å", "neighbours_(and_how_many_O_each_metal_has)": "Ga at 1.90 Å (5 O), Zn at 1.99 Å (3 O), In at 2.20 Å (5 O), In at 2.22 Å (5 O)", "from_the_defect_Å": 2.56, "in_the_perfect_film": "Zn at 1.93 Å (4 O), Ga at 1.98 Å (5 O), In at 2.19 Å (6 O), In at 2.36 Å (5 O)", "moved_from_there_Å": 0.22, "initial-state_shift_in_r²SCAN_eV": -0.47, "of_which_the_change_from_the_perfect_film_eV": -0.5, "shift_with_the_hole_eV": {"r²SCAN": -0.67, "LAK": -0.71, "HSE06": -0.69}}, {"line": "Zn 2p of atom 67", "is": "the nearest metal to an H on metal", "neighbours": "O at 1.92, 1.99 and 2.00 Å; H at 1.78 Å; nearest metal In at 2.90 Å", "from_the_defect_Å": 1.78, "in_the_perfect_film": "O at 1.93, 1.93, 2.03 and 2.15 Å; nearest metal Ga at 2.95 Å", "moved_from_there_Å": 0.67, "initial-state_shift_in_r²SCAN_eV": 0.33, "of_which_the_change_from_the_perfect_film_eV": 0.05, "shift_with_the_hole_eV": {"r²SCAN": 0.03, "LAK": -0.01, "HSE06": 0.01}}], "other_atoms_within_4_Å": {"columns": "the atom (and its neighbours), its distance from the defect in Å, its initial-state shift in r²SCAN, and the change in that from the perfect film, in eV", "rows": ["In 3 (5 O and 1 H, was 6 O) 1.87 -0.01 -0.29", "O 123 (InGa2Zn) 2.52 0.10 0.00", "O 134 (Ga2Zn, was InGaZn) 2.60 -0.71 -0.32", "O 147 (InGa2Zn) 2.61 -0.26 -0.21", "O 159 (InGaZn) 2.70 -0.28 -0.26", "O 102 (InGaZn) 2.71 -0.30 -0.03", "Ga 27 (5 O) 2.87 -0.01 0.07", "Zn 63 (4 O) 2.87 -0.08 -0.13", "In 5 (5 O) 3.08 0.28 -0.01", "Ga 22 (5 O) 3.14 -0.16 -0.10", "O 77 (Ga3) 3.14 0.01 0.13", "O 100 (Ga2Zn) 3.33 -0.15 -0.03", "O 142 (InGa2) 3.41 -0.02 -0.17", "O 155 (InGa2) 3.62 -0.10 -0.22", "Zn 64 (3 O, was 4 O) 3.62 0.37 -0.12", "Ga 53 (5 O) 3.74 0.03 -0.04", "O 96 (Ga3Zn) 3.76 -0.06 0.10", "O 76 (Ga2Zn, was Ga2Zn2) 3.77 0.08 -0.26", "Ga 25 (5 O, was 4 O) 3.80 -0.41 -0.30", "O 89 (In2Ga) 3.91 -0.12 -0.03"]}, "initial-state_shifts_in_r²SCAN_of_the_cell's_102_O": {"mean_change_from_the_perfect_film_of_the_13_within_4_Å_eV": -0.14, "greatest_eV": {"here": 0.82, "at_the_same_sites_in_the_perfect_film": 0.74}, "number_over_+0.8_eV": {"here": 1, "at_the_same_sites_in_the_perfect_film": 0}}, "rough_addition_to_the_shifts_beside_the_defect_if_it_were_alone,_with_no_background_or_free_carriers,_as_a_point_charge_in_the_film's_calculated_static_permittivity_eV": -0.22, "mean_seconds_for_one_hole_on_16_vCPUs,_with_the_last_two_starting_from_r²SCAN's_orbitals": {"the start in PBEsol": 272, "r²SCAN": 454, "LAK": 449, "HSE06": 2822}, "run_times": ["r²SCAN ground state, with core levels and field gradients, in VASP, 2 runs (174 to 175 atoms): 687 to 761 s each on 16 vCPUs (AMD EPYC).", "single points with a core hole in r²SCAN, then LAK, then HSE06, in VASP, 2 runs (175 atoms): 3,682 to 4,318 s each on 16 vCPUs (AMD EPYC).", "LAK ground state, with core levels and field gradients, in VASP (175 atoms): 1,823 s on 16 vCPUs (Intel Xeon).", "HSE06 ground state, with core levels and field gradients, in VASP (175 atoms): 3,157 s on 16 vCPUs (Intel Xeon)."]}